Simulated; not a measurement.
{"formula": "Sr2BiVO6", "space_group": "Cmc2_1", "property": "Pockels effect", "method": {"name": "r²SCAN perturbation theory for χ⁽²⁾, the Raman tensors, the Born charges and the vibrations at Γ, in a clamped cell at 0 K and at low optical frequency", "program": "The DFT code, with our own scripts for combining those by Veithen, Gonze and Ghosez's formula", "known_error": "In our tests on ten bulk crystals with gaps over 1.5 eV in r²SCAN, a main entry was typically 16% from the measured one and 0.6 to 1.3 times it, but three or four times off against films of AlN and GaN, and other entries were rougher."}, "notes": ["r is in Voigt's notation, with x, y and z along a, b and c. Symmetry gives the entries that aren't listed, and all change sign in the inverted crystal.", "Each largest value is over all polarisations of the light and directions of the field. The field's sense, which isn't given, is the one that makes r positive, and its parts' signs follow that.", "A field E changes the refractive index n by −n³rE/2.", "Where a cation has a lone pair, as Pb, Bi and Sn can, r²SCAN can greatly overstate the polar distortion, as it did in PbTiO₃ and Sn₂P₂S₆.", "The tests that give the known error had no compound of Bi.", "The values leave out spin–orbit coupling.", "The remaining notes are on the crystal's structure and ground state.", "With spin–orbit coupling a gap in r²SCAN is usually too narrow, so it needn't be nearer the real one than the gap without."], "values": {"largest_r_pm_per_V": 2.1, "largest_n3r_pm_per_V": 13.4, "largest_n3r_over_the_permittivity_along_the_field_pm_per_V": 0.88, "of_the_largest_r": {"light_polarised": "along a", "field": "along c", "electrons_part_pm_per_V": 0.44, "ions_part_pm_per_V": 1.66, "clamped_permittivity_along_the_field": 15.2, "vibrations_that_give_most": [{"frequency_cm-1": 70, "part_pm_per_V": 0.9, "kinetic_energy": "52% on Bi, 20% on O, 17% on Sr and 11% on V"}, {"frequency_cm-1": 290, "part_pm_per_V": 0.46, "kinetic_energy": "93% on O"}, {"frequency_cm-1": 129, "part_pm_per_V": 0.39, "kinetic_energy": "45% on Bi, 30% on Sr and 20% on O"}]}, "of_the_largest_n3r_over_the_permittivity": {"light_polarised": "at θ = 79° from z and φ = 0° from x", "field": "at θ = 27° from z and φ = 0° from x", "refractive_index": 1.857, "r_pm_per_V": 1.92, "electrons_part_pm_per_V": 0.43, "ions_part_pm_per_V": 1.5, "clamped_permittivity_along_the_field": 13.9, "vibrations_that_give_most": [{"frequency_cm-1": 70, "part_pm_per_V": 0.77, "kinetic_energy": "52% on Bi, 20% on O, 17% on Sr and 11% on V"}, {"frequency_cm-1": 290, "part_pm_per_V": 0.39, "kinetic_energy": "93% on O"}]}, "r_pm_per_V": {"r13": 2.1, "r23": 1.26, "r42": 1.04, "r51": 0.74, "r33": -0.28}, "electrons_parts_pm_per_V": {"r13": 0.44, "r23": 0.35, "r42": 0.3, "r51": 0.38, "r33": -0.61}, "ions_parts_pm_per_V": {"r13": 1.66, "r23": 0.91, "r42": 0.74, "r51": 0.36, "r33": 0.32}, "refractive_indices_for_light_polarised": {"along a": 1.852, "along b": 1.854, "along c": 2.011}}, "structure": {"cell": {"a": 9.411, "b": 12.299, "c": 5.716}, "sites": [["Sr", "8b", 0.1968, 0.1094, 0], ["Bi", "4a", 0, 0.4164, 0.0179], ["V", "4a", 0, 0.1846, 0.4513], ["O", "4a", 0, 0.0552, 0.336], ["O", "4a", 0, 0.1874, 0.7507], ["O", "8b", 0.1431, 0.4951, 0.7572], ["O", "8b", 0.1475, 0.2456, 0.3352]], "relaxed_in": "r²SCAN", "starting_structure": "a calculated one from the Open Quantum Materials Database"}, "ground_state": {"method": "r²SCAN", "program": "dft", "energy_above_hull_meV_per_atom": 0, "magnetic_order": "none"}, "notes_on_the_results": {"notes": ["The electrons' response keeps r²SCAN's own gap, which is about 3.4 eV on its k-mesh, though a mesh can miss the band edges. The cell is clamped, as above its acoustic resonances, so the part that a piezoelectric strain adds is left out.", "The product n³r is largest for about the same light and field as r.", "The remaining notes are on the crystal's structure and ground state.", "Without spin–orbit coupling, a wide gap in r²SCAN of an oxide of Bi is typically within about 10% of the measured edge of absorption."]}, "run_times": {"this_property": ["r²SCAN DFPT Raman tensors and χ⁽²⁾ with their ground state (20 atoms, 12 k-points, 36-point k-mesh for the density and further k-points of its own for the field's response): 3.1 min on 16 vCPUs (AMD EPYC).", "r²SCAN DFPT Γ-point phonons, permittivity and Born charges with their ground state (20 atoms, 32 k-points, further k-points of its own for the field's response): 60 s on 16 vCPUs (AMD EPYC).", "Together these used 66 vCPU-minutes."]}}